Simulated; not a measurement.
{"formula": "BaPt4Zn6", "space_group": "P-6m2", "property": "optical response and colour of a metal", "method": {"name": "r²SCAN", "program": "dft", "known_error": "In our tests on 21 metals, its reflectance near 633 nm missed the measured one by 4 percentage points in the median, but by 19 to 28 in copper, TiN and AuAl₂, and in an earlier test by 38 in VN."}, "notes": ["The spectrum is that of independent particles, without local fields or spin–orbit coupling. The free electrons' damping isn't calculated, but taken as 0.1 eV. The transitions between bands are smeared by 0.1 eV, and their lifetimes, which would smooth peaks and dips, are left out.", "A reflectance is a flat surface's at normal incidence, and the colour is that of its mirror reflection in daylight. They and ε are means over polarisations. The film is free-standing and has that mean ε, and the sunlight is AM1.5G. The sphere is far smaller than the wavelength, and a value for a range is a mean over photon energy.", "The lowest plasmon is taken as the first energy at which ε₁ rises through zero with an ε₂ under 2, or under 5 if that zero is sharp. The strongest peak of energy loss can lie far higher. Over 8 eV ε₁ often grazes zero, so the plasmon can be many eV wide, and another zero could have counted. Its energy hasn't been tested against measurement."], "structure": {"cell": {"a": 7.361, "c": 4.102}, "sites": [["Ba", "1a", 0, 0, 0], ["Pt", "1c", "1/3", "2/3", 0], ["Pt", "3k", 0.7948, 0.2052, 0.5], ["Zn", "3j", 0.534, 0.466, 0], ["Zn", "3k", 0.2043, 0.7957, 0.5]], "relaxed_in": "r²SCAN", "starting_structure": "a calculated one from the Alexandria database"}, "values": {"unscreened_plasma_energy_of_free_electrons_eV": 4.02, "least_unscreened_plasma_energy_over_polarisations_eV": 3.31, "polarisation_of_plasmon_and_onset": "along c", "lowest_plasmon_eV": 12.02, "interband_onset_eV": null, "reflectance_percent": {"450 nm": 60, "550 nm": 65, "633 nm": 69, "650 nm": 69}, "permittivity_at_633_nm": {"ε1": -12, "ε2": 19}, "interband_ε2": {"0.5 eV": 120, "0.75 eV": 74, "1 eV": 52, "1.25 eV": 39, "1.5 eV": 30, "2 eV": 18, "3 eV": 10, "5 eV": 4.5}, "plasmonic_quality_−ε1/ε2_at_633_nm": 0.64, "colour_CIELAB": {"L*": 85, "a*": 2, "b*": 4, "C*": 5}, "sunlight_absorbed_by_an_opaque_piece_percent": 30, "daylight_through_a_10_nm_film_percent": 25, "width_of_hyperbolic_range_eV": 0.0, "absorption_of_a_small_sphere_in_water_um2_per_um3": {"400 to 700 nm": 18, "700 to 1350 nm": 3.3}, "mean_interband_ε2_from_800_to_2500_nm": 58}, "ground_state": {"method": "r²SCAN", "program": "dft", "energy_above_hull_meV_per_atom": 64, "magnetic_order": "none"}, "notes_on_the_results": {"notes": ["The free electrons' plasma energy is 4.02 eV (3.3 across c and 5.2 along c). The plasmon is given for light polarised along c, where the crystal conducts best. That polarisation's ε₁ first rises through zero at 6.60 eV, but with an ε₂ of 2.9 that is too damped to count as a plasmon. With such a loss a zero counts only if its width is under a fifth of its energy, and this one's width is 2.98 eV. The lowest zero that is sharp, or has little loss, is the plasmon at 12.02 eV.", "For light polarised along c, the ε₂ of the transitions between bands is already over 1 at 0.3 eV, the lowest energy that is looked at, so no onset is given. A clear window, in which it stays under 1 just above the plasmon, is looked for only where the plasmon lies under 5 eV.", "At 633 nm, depending on the polarisation, it reflects 66% across c and 75% along c, a contrast of 9 points.", "The absorption of a small sphere of it in water has no strong, clear peak between 0.5 and 5 eV, but rises to 89 μm² per μm³ by 5 eV. The sphere's plasmon needs ε₁ near −3.5 and a small ε₂.", "From 6.60 eV to 6.66 eV, ε₁ is negative for one polarisation and positive for another. But to count as hyperbolic it has to be larger in size than ε₂ in both, and no such range is 0.05 eV wide. Within that stretch it comes nearest at 6.63 eV, where ε is −0.07 + 3.1i across c and 0.07 + 2.8i along c."]}, "run_times": {"this_property": ["r²SCAN single point with independent-particle optics (11 atoms, 396 k-points, 162 bands, k·p interpolation between the k-points): 3.8 min on 4 vCPUs (Intel Xeon)."]}}